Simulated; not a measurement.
{"formula": "LuPtAl", "space_group": "Pnma", "property": "orbital make-up of the electronic states", "method": {"name": "r²SCAN, with Löwdin's projections of the states", "program": "our DFT code", "known_error": "In our tests on 61 crystals, our DFT code and VASP agreed within 0.05 eV on a centre and 1 point on a share nine times in ten, but another choice of orbitals often changes a share by 10 to 60% of itself, and typically moves a centre by 0.1 eV, or by 0.3 for an early metal's d and 0.7 for a metal's p."}, "notes": ["Our DFT code projects the states on free atoms' orbitals, made orthogonal by Löwdin's method, and our own script averages over energy, so counts and shares are approximate.", "A shell's centre is the mean energy of the middle 80% of its filled states, over all its element's atoms, and its marks are the means around their 10% and 90% points. Its count includes its share of the bonds, so a formally empty shell has one too.", "Energies are from the Fermi level, and states are counted down to −12 eV, or −17 for Lu 5d and Al 3p. A shell may have gaps between its marks, so its centre is a mean and needn't be a level. Weight in a distant band can pull a mark far out, and the centre too.", "Densities of states are of both spins, and are converged to about 5%, except beside narrow peaks and in dips. Those at the Fermi level are averaged over about 0.1 eV, so beside a steep edge they take in its tail.", "The rest of the states lies in shells that aren't named, such as most elements' outer s, or in no orbital, as between the atoms. Most metals' empty p shells aren't projected on, so their neighbours' counts and shares take in part of that weight.", "The d shell of Lu is wide enough to take in part of the neighbours' states, so its weight in the filled states and at the Fermi level can be too high.", "r²SCAN puts Lu's filled 4f levels too high, so their centre is too shallow.", "These states are calculated without spin–orbit coupling, which would split Lu 4f and Pt 5d."], "caution": "The crystal's structure or ground state is in some doubt; see the notes after the results.", "structure": {"cell": {"a": 6.728, "b": 4.354, "c": 7.661}, "sites": [["Lu", "4c", 0.0275, 0.25, 0.1814], ["Pt", "4c", 0.2692, 0.25, 0.8819], ["Al", "4c", 0.1454, 0.25, 0.5626]], "relaxed_in": "r²SCAN", "starting_structure": "a calculated one from the Materials Project"}, "values": {"filled_shells": {"Lu 5d": {"electrons_per_atom": 2.1, "centre_eV": -3.13, "lower_mark_eV": -6.4, "upper_mark_eV": -0.5}, "Lu 4f": {"electrons_per_atom": 14.0, "centre_eV": -5.06, "lower_mark_eV": -5.2, "upper_mark_eV": -4.9}, "Pt 5d": {"electrons_per_atom": 9.0, "centre_eV": -4.16, "lower_mark_eV": -5.4, "upper_mark_eV": -2.9}, "Al 3p": {"electrons_per_atom": 2.3, "centre_eV": -3.39, "lower_mark_eV": -6.7, "upper_mark_eV": -0.6}}, "states_at_the_fermi_level_per_eV_per_atom": 0.39, "mean_states_per_eV_per_atom_in_ranges_from_the_fermi_level": {"−1.5 to 0 eV": 0.45, "−0.3 to 0 eV": 0.34, "0 to 0.3 eV": 0.48, "0 to 1.5 eV": 0.43}, "shares_at_the_fermi_level_percent": {"Lu 5d": 40, "Al 3p": 31, "Pt 5d": 12, "the rest": 16}, "states_at_the_fermi_level_per_eV_per_atom_of_its_element": {"Lu 5d": 0.47, "Lu 4f": 0.002, "Pt 5d": 0.14, "Al 3p": 0.36}}, "ground_state": {"method": "r²SCAN", "program": "our DFT code", "energy_above_hull_meV_per_atom": 0, "magnetic_order": "none"}, "notes_on_the_results": {"notes": ["Within 1.5 eV of the Fermi level the density of states, per eV and atom and averaged over about 0.1 eV, is highest (0.63) at +0.35 eV. It stays above half of that from −1.58 to +1.18 eV, which reaches beyond those 1.5 eV. Within 1.5 eV of the Fermi level it is lowest (0.22) at the upper end of that range.", "The remaining notes are on the crystal's structure and ground state.", "Learned potentials relaxed some other structures of this formula and put them higher, and DFT didn't calculate them, so one may still be lower."]}, "run_times": {"this_property": ["Our DFT code, r²SCAN single point with density of states (12 atoms, 240 k-points, 1,350-point k-mesh for the density of states): 38 s on 16 vCPUs (AMD EPYC)."]}}